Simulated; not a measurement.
{"formula": "Ag2SiSe3", "space_group": "P2_1/c", "property": "point defect", "of": {"defect": "interstitial H"}, "method": {"name": "HSE06 supercell at one k-point, with the atoms held where r²SCAN left them after a search in PBEsol, and corrected for its size", "program": "VASP 6.6.1, with our DFT code for the band gap and the permittivities, and pydefect 0.10.1 for the correction", "known_error": "Hydrogen's levels were 0.09 eV from measured ones on average in eight semiconductors."}, "notes": ["Charges from +1 to −1 were calculated, in a supercell of 48 atoms whose images lie 9.8 Å apart. There, at one mean-value k-point, away from Γ, VASP relaxed twelve defect structures with PBEsol, and then, with r²SCAN, the best at each charge that the defect held. A relaxation stops, often at its first step in the second functional, once it is predicted to gain under 4 meV more in the first or 8 meV in the second, and that gain is counted. One that runs out of steps may have up to 50 meV left. The size correction (after Kumagai and Oba) uses a static permittivity of 10.3 to 12.2 by axis.", "Only its likeliest places were calculated, so a lower one may have been missed. Only the nearest neighbours are listed, so longer bonds may be left out.", "The remaining notes are on the crystal's structure and ground state.", "r²SCAN puts Cu's and Ag's filled d levels too high, so such a compound's gap is typically 0.6 to 1.1 eV too narrow, and can close."], "values": {"host_band_gap_eV": 1.68, "stable_charges": [1, -1], "transition_levels": [{"charges": "+1/-1", "above_valence_band_eV": 0.93, "below_conduction_band_eV": 0.75}]}, "structure": {"cell": {"a": 6.865, "b": 6.967, "c": 13.838, "beta": 117.86}, "sites": [["Ag", "4e", 0.013, 0.1344, 0.3654], ["Ag", "4e", 0.266, 0.5412, 0.7605], ["Si", "4e", 0.341, 0.6551, 0.4993], ["Se", "4e", 0.0387, 0.7473, 0.8476], ["Se", "4e", 0.3448, 0.1772, 0.0239], ["Se", "4e", 0.3874, 0.6964, 0.1523]], "relaxed_in": "r²SCAN", "starting_structure": "a guess, made by putting other elements into another crystal's structure, and relaxing or resizing it with learned potentials"}, "ground_state": {"method": "r²SCAN", "program": "our DFT code", "energy_above_hull_meV_per_atom": 18, "magnetic_order": "none"}, "notes_on_the_results": {"notes": ["VASP then ran HSE06 on three of the defect's structures and on the perfect cell, with the atoms held. Those are the states that were stable in r²SCAN or might become so, and the hybrid hasn't tested any other charge. The valence-band top is the perfect cell's highest level, moved by r²SCAN's step from its k-point to the true top, and the gap of 1.7 eV is HSE06's by our DFT code.", "As the Fermi level rises through the gap, the defect's charge goes from +1 to −1. (+1/−1) lies 0.93 eV above the valence-band top and 0.75 eV below the conduction-band bottom. It takes more than one electron at once (negative U), and there the charge 0 lies 0.73 eV higher by a hydrogen-like estimate.", "Counting from the valence-band top, the study from r²SCAN's energies, in the same gap, has (+1/−1) at 0.85 eV.", "At a charge of +1, it has 1 Se at 1.48 Å. At a charge of −1, it has 1 Si at 1.49 Å, and one Ag atom has moved 1.4 Å off its site.", "The remaining notes are on the crystal's structure and ground state.", "An estimate puts this formula's other structure higher. It rests on a stored DFT result in our DFT code's r²SCAN+rVV10, shifted by a fit to the scale of our DFT code's r²SCAN. Only the shift depends on a structure that a learned potential relaxed."]}, "run_times": {"this_property": ["Our DFT code, r²SCAN single point (24 atoms, 18 k-points): 22 s on 4 vCPUs (AMD EPYC).", "Our DFT code, HSE06 single point with band energies (24 atoms, 36 k-points, bands at 3 k-points): 8.3 min on 32 vCPUs (AMD EPYC).", "Our DFT code, r²SCAN single point with band energies (24 atoms, 36 k-points, bands at 4 k-points): 13 s on 16 vCPUs (AMD EPYC).", "Our DFT code, r²SCAN DFPT Γ-point phonons, permittivity and Born charges with their ground state (24 atoms, 48 k-points, further k-points of its own for the field's response): 8.9 min on 16 vCPUs (AMD EPYC).", "pydefect, finite-size charge corrections, 14 runs: 2 to 4 s each on 4 vCPUs, summing to 37 s.", "Its runs, timed or not, include those on the perfect crystal, and the semilocal search for the defect's structures."]}}